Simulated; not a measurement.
{"formula": "Cd2Ge3O8", "space_group": "C2/m", "property": "band gap under pressure", "method": {"name": "r²SCAN, from cells of slightly less and more volume with the shape and atoms relaxed, at 0 K", "program": "dft", "known_error": "In our tests of r²SCAN on nine mostly stiff crystals without moments, the gap's dE/d ln V was on average 1.0 eV from the measured one and its dE/dP 7 meV per GPa, though a soft crystal's error per GPa can be many times that."}, "notes": ["The remaining notes are on the crystal's structure and ground state.", "The gap of an oxide of Zn, Cd, In or tetravalent Sn in r²SCAN is often half the real one."], "structure": {"cell": {"a": 10.869, "b": 5.842, "c": 4.934, "beta": 109.43}, "sites": [["Cd", "4i", 0.2787, 0, 0.8394], ["Ge", "2a", 0, 0, 0], ["Ge", "4h", 0, 0.2628, 0.5], ["O", "4i", 0.0975, 0, 0.4017], ["O", "4i", 0.395, 0, 0.5476], ["O", "8j", 0.1008, 0.2213, 0.8884]], "relaxed_in": "r²SCAN", "starting_structure": "a calculated one from the Alexandria database"}, "values": {"gap_slope_with_pressure_meV_per_GPa": 45.9, "gap_slope_with_log_volume_eV": -7.47, "least_direct_gap_slope_with_log_volume_eV": -7.19, "hydrostatic_bulk_modulus_GPa": 163}, "ground_state": {"method": "r²SCAN", "program": "dft", "energy_above_hull_meV_per_atom": 0, "band_gap_eV": 2.47, "magnetic_order": "none"}, "notes_on_the_results": {"notes": ["With 2% less and more volume (steps of 0.02 in ln V), and the shape and atoms relaxed, the pressure changes by +3.41 and −3.10 GPa, which is a bulk modulus of 163 GPa. Each 1% of volume changes a by 0.40%, b by 0.31% and c by 0.24%, and the angles too.", "The r²SCAN gap changes by +151 meV when squeezed and by −148 meV when stretched, so dE/d ln V is −7.47 eV and dE/dP is 45.9 meV per GPa.", "The least direct gap changes by +145 meV when squeezed and by −143 meV when stretched, so its dE/d ln V is −7.19 eV and its dE/dP is 44.2 meV per GPa."]}, "run_times": {"this_property": ["r²SCAN relaxation in a fixed cell, 7 runs (13 atoms, 270 k-points): from 9 s to 30 s (both of those: 4 steps) on 16 vCPUs, summing to 1.8 min.", "r²SCAN single point with band energies, 3 runs (13 atoms, bands at 76 k-points): from 8 s (72 k-points) to 8 s (60 k-points) on 4 vCPUs (AMD EPYC), summing to 24 s.", "Together these used 31 vCPU-minutes."]}}